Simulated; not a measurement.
{"formula": "TlAsS2", "space_group": "P2_1/c", "property": "a calculation that gave no result", "of": "relaxed structure and ground state", "method": {"name": "r²SCAN", "program": "ABINIT 10.8.3", "in_general": "The crystal is relaxed with density functional theory in ABINIT, a plane-wave PAW code, using r²SCAN, a meta-GGA functional, with spin. DFT starts from a learned potential's guess (PET-MAD or PET-OMat) where that lies near the starting structure, and from the starting structure too where the guess goes far. A few collinear magnetic orders are tried wherever a moment survives, and the relaxation keeps the starting symmetry unless such an order lowers it. All this is at 0 K, for perfectly ordered crystals, without zero-point energy, spin–orbit coupling, a Hubbard U or long-range dispersion forces. ABINIT's PAW files are the JTH set, which was made with PBE."}, "notes": ["Its times may leave out other runs that it had begun."], "structure": {"relaxed_in": null, "starting_structure": "a measured one from the Crystallography Open Database", "before_relaxation": {"space_group": "P2_1/c", "cell": {"a": 6.114, "b": 11.313, "c": 12.296, "beta": 104.21}, "sites": [["Tl", "4e", 0.1628, 0.1879, 0.0523], ["Tl", "4e", 0.2644, 0.5557, 0.8989], ["As", "4e", 0.227, 0.6649, 0.1948], ["As", "4e", 0.466, 0.0863, 0.8647], ["S", "4e", 0.188, 0.557, 0.651], ["S", "4e", 0.271, 0.039, 0.683], ["S", "4e", 0.285, 0.689, 0.378], ["S", "4e", 0.425, 0.212, 0.333]]}}, "notes_on_the_results": {"notes": ["Our own script stopped ABINIT's run of band energies, because its log had been silent for 30 minutes. But ABINIT logs only the first k-point of such a run, so it was probably still working. That is listed as an error, though the stop was ours."]}, "run_times": {"this_calculation": ["The learned potential PET-MAD, first guess at the structure, which DFT may not use (32 atoms): 12 s on 4 vCPUs (Intel Xeon).", "ABINIT, r²SCAN single point, 2 runs (32 atoms, 6 k-points, spin-polarised, light settings): 13 to 19 min each on 16 vCPUs (Intel Xeon).", "The learned potential PET-OMat, finite-difference Hessian to precondition DFT's relaxation, 3 runs (32 atoms): 11 to 17 s each on 4 vCPUs (Intel Xeon), summing to 44 s.", "ABINIT, r²SCAN relaxation, 3 runs (32 atoms): from 41 min (6 k-points, 5 steps) to 58 min (24 k-points, 3 steps) on 16 vCPUs (Intel Xeon), summing to 2.5 h.", "ABINIT, r²SCAN single point with band energies, unfinished, 2 runs (32 atoms): 43 min (12 k-points) and 48 min (24 k-points) on 16 vCPUs (AMD EPYC).", "Together these used 73 vCPU-hours."]}}